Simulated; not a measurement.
{"formula": "C10H7F2MnO2", "space_group": "P-1", "property": "relaxed structure and formation energy", "method": {"name": "r²SCAN+rVV10", "program": "dft", "known_error": "On molecular and organic crystals with hydrogen in our tests, none with a Hubbard U, it put 14 formation energies 0.1 eV per atom below their measured enthalpies, and made volumes 5% too small, on average. Its competing phases and elements may have used any of our builds. Put on one zero, their energies agreed within 0.13 meV per atom in nine of ten, but about one magnetic run in fifty ended in another state."}, "notes": ["The hull is built from a list of measured and predicted phases of these elements, in the same method. Most of those were relaxed by a learned potential and then loosely by DFT, which in a few left the potential's cell as it was.", "In our tests the cohesive energies of 22 transition metals missed by 0.4 eV per atom on average, and a compound carries its elements' errors in proportion.", "The formation energy leaves out zero-point energy, which matters with so much hydrogen.", "The cohesive energy is relative to free atoms, and not to free molecules.", "An organic compound can lie far above the hull and still keep, since its bonds change only over high barriers.", "The groups are judged by their atoms' distances, and leave out bonds to metals.", "A label such as H1 counts that element's sites, in the structure's order.", "Our list of phases has no other structure of this formula, so none was compared.", "In a crystal of molecules, the gap in r²SCAN+rVV10 was typically 35 to 45% narrower than by G₀W₀ in our tests."], "values": {"formation_energy_eV_per_atom": -0.301, "energy_above_hull_meV_per_atom": 432, "cohesive_energy_eV_per_atom": 5.05, "band_gap_eV": 3.28, "gap_is_direct": false, "least_direct_gap_eV": 3.31, "density_g_per_cm3": 1.87, "volume_Å3_per_atom": 10.2, "magnetic_order": "none", "covalent_groups_of_non_metals_per_formula_unit": {"C5H5": 1, "C3H2F2": 1, "CO": 2}, "dimensions_of_bonding": 0, "is_polar": false, "nearest_neighbours_Å": {"H–C": 1.08, "C–O": 1.16, "C–C": 1.3, "C–F": 1.34, "Mn–C": 1.76}, "neighbours": {"Mn": "9 C (2 at 1.76 to 1.77 and 7 at 1.98 to 2.17 Å, the nearest two 91° apart)", "H1, H2, H3, H4, H5, H6 and H7": "1 C at 1.08 to 1.09 Å", "C1 and C6": "1 O at 1.16 Å and 1 Mn at 1.76 to 1.77 Å (O–C–Mn 177 to 178°)", "C2": "1 C at 1.30 Å and 2 F at 1.34 Å", "C3": "2 C at 1.30 and 1.39 Å (144° apart) and 1 Mn at 1.98 Å", "C4, C5, C8, C9 and C10": "1 H at 1.08 Å, 2 C at 1.42 to 1.43 Å (C–C–C 108°) and 1 Mn at 2.13 to 2.17 Å", "C7": "2 H at 1.09 Å (114° apart), 1 C at 1.39 Å and 1 Mn at 2.12 Å (C–C–Mn 65°)", "O1 and O2": "1 C at 1.16 Å", "F1 and F2": "1 C at 1.34 Å"}, "lowest_mixture_of_other_formulas": [{"formula": "C", "share_of_atoms": 0.42}, {"formula": "MnF2·4H2O", "space_group": "Pca2_1", "share_of_atoms": 0.341, "formation_energy_eV_per_atom": -1.44, "structure_is_by_analogy": true}, {"formula": "CH4", "space_group": "I-43m", "share_of_atoms": 0.171, "formation_energy_eV_per_atom": -0.258, "structure_is_from": "the Materials Project"}, {"formula": "MnF2", "space_group": "Pbcn", "share_of_atoms": 0.068, "formation_energy_eV_per_atom": -2.91, "structure_is_from": "the Materials Project"}], "energy_above_that_mixture_meV_per_atom": 432}, "measured": ["Measured at 113 K: a = 6.682 Å, b = 8.178 Å, c = 9.007 Å, α = 90.63°, β = 96.43° and γ = 104.23° (Lentz and Willemsen, Organometallics, 1999; COD 4077820). The relaxed volume is 5.2% smaller. In the measured cell, the relaxed fractional coordinates put the farthest atom 0.39 Å from its measured place.", "Measured: volume 10.77 Å³/atom (113 K, diffraction)."], "structure": {"cell": {"a": 6.621, "b": 7.925, "c": 8.937, "alpha": 88.29, "beta": 97.58, "gamma": 105.08}, "sites": [["Mn", "2i", 0.2256, 0.1893, 0.2395], ["H", "2i", 0.0666, 0.4861, 0.1504], ["H", "2i", 0.0829, 0.2594, 0.934], ["H", "2i", 0.3352, 0.0219, 0.5072], ["H", "2i", 0.3283, 0.6409, 0.7631], ["H", "2i", 0.4298, 0.5456, 0.3361], ["H", "2i", 0.4575, 0.1843, -0.0126], ["H", "2i", 0.5151, 0.2356, 0.4833], ["C", "2i", 0.0482, 0.9051, 0.7811], ["C", "2i", 0.0597, 0.2852, 0.5256], ["C", "2i", 0.183, 0.2266, 0.4501], ["C", "2i", 0.1964, 0.4305, 0.1392], ["C", "2i", 0.2055, 0.3114, 0.025], ["C", "2i", 0.2722, 0.9816, 0.2228], ["C", "2i", 0.3545, 0.1541, 0.4645], ["C", "2i", 0.3895, 0.4628, 0.2372], ["C", "2i", 0.4034, 0.2713, 0.0537], ["C", "2i", 0.4829, 0.6352, 0.815], ["O", "2i", 0.2294, 0.9609, 0.7977], ["O", "2i", 0.3053, 0.8472, 0.2083], ["F", "2i", 0.0865, 0.3106, 0.675], ["F", "2i", 0.1127, 0.6658, 0.5335]], "relaxed_in": "r²SCAN+rVV10", "before_relaxation": {"source": "a measured one from the Crystallography Open Database", "space_group": "P-1", "cell": {"a": 6.682, "b": 8.178, "c": 9.007, "alpha": 90.63, "beta": 96.43, "gamma": 104.23}, "sites": [["Mn", "2i", 0.2254, 0.1991, 0.2362], ["H", "2i", 0.08, 0.47, 0.158], ["H", "2i", 0.105, 0.296, 0.954], ["H", "2i", 0.328, 0.041, 0.484], ["H", "2i", 0.353, 0.639, 0.769], ["H", "2i", 0.41, 0.525, 0.335], ["H", "2i", 0.453, 0.227, 0.004], ["H", "2i", 0.484, 0.22, 0.483], ["C", "2i", 0.0468, 0.8977, 0.7872], ["C", "2i", 0.0513, 0.2783, 0.526], ["C", "2i", 0.1747, 0.2238, 0.448], ["C", "2i", 0.1985, 0.436, 0.1541], ["C", "2i", 0.2112, 0.33, 0.0352], ["C", "2i", 0.2744, 0.9965, 0.2027], ["C", "2i", 0.3448, 0.1536, 0.4576], ["C", "2i", 0.379, 0.4612, 0.2487], ["C", "2i", 0.4028, 0.2923, 0.0589], ["C", "2i", 0.4933, 0.6256, 0.8087], ["O", "2i", 0.223, 0.956, 0.8028], ["O", "2i", 0.306, 0.8678, 0.1793], ["F", "2i", 0.0668, 0.2916, 0.6755], ["F", "2i", 0.115, 0.6674, 0.5288]]}}, "notes_on_the_results": {"notes": ["DFT reaches this structure both by itself and after a learned potential has taken the relaxation's first steps. No distortion of lower symmetry was looked for, except any that an order of spins or orbitals brings, so the crystal may be unstable against one.", "Its volume ends 5% smaller than in the measured structure from which it began. The calculation leaves out thermal and zero-point expansion.", "The strongest bonds, judged by their lengths, form separate MnH₇C₁₀O₂F₂ groups, and the shortest contact between those is H–H at 2.32 Å. Between atoms other than H it is F–F at 2.70 Å.", "The formation energy is relative to antiferromagnetic δ-Mn (lower in r²SCAN+rVV10 than its usual form), H₂ molecules, graphite, O₂ molecules and F₂ molecules.", "The MnF₂ in the mixture lies 3 meV per atom below its usual form, which is in space group P4_2/mnm (COD 9007535).", "No moments survive from a start with parallel spins.", "The band gap is indirect, from the zone-boundary point k = (0, 0, 0.5) to the zone-boundary point k = (−0.5, 0.5, 0.5). The least direct gap lies at the zone-boundary point k = (−0.5, 0.5, 0.5). Here k is in the reciprocal axes of the conventional cell."]}, "run_times": {"relaxation_and_ground_state": ["The learned potential PET-OMat, first guess at the structure, which DFT may not use (44 atoms): 27 s on 4 vCPUs (AMD EPYC).", "r²SCAN+rVV10 single point, 2 runs (44 atoms, 24 k-points, spin-polarised): 13 s each on 16 vCPUs (AMD EPYC).", "r²SCAN+rVV10 relaxation, 5 runs (44 atoms): from 7 s (24 k-points, 2 steps) to 44 s (24 k-points, 16 steps) on 16 vCPUs (AMD EPYC), summing to 1.9 min.", "r²SCAN+rVV10 single point with band energies, 2 runs (44 atoms, 24 k-points): 17 s (bands at 52 k-points) and 23 s (bands at 118 k-points) on 16 vCPUs (AMD EPYC).", "Together these used 50 vCPU-minutes."]}}